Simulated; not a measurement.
{"formula": "CuAu6Zn3", "space_group": "P2_1/m", "property": "Mössbauer parameters", "of": {"nucleus": "197Au"}, "method": {"name": "r²SCAN", "program": "dft", "known_error": "Those of linear gold(I) were 11 to 38% too small, and those of square-planar gold(III) up to 1.9 mm/s off, most of all where the measured one is near zero."}, "notes": ["Spin–orbit coupling is left out, which can move the gradients at and beside Au. In our tests it moved some heavy elements' by next to nothing, and Bi's in Bi₂Se₃ by over half.", "Where the asymmetry is near 1, the signs and Vzz's axis say little."], "caution": "Some of these results are doubtful; see the notes after them.", "values": {"sites": {"Au1": {"isomer_shift_mm_per_s": null, "quadrupole_splitting_mm_per_s": -0.58, "Vzz_1e21_V_per_m2": -5.42, "asymmetry": 0.18, "Vzz_axis": "at 66° to its shortest bond (to Zn)"}, "Au2": {"isomer_shift_mm_per_s": null, "quadrupole_splitting_mm_per_s": -0.53, "Vzz_1e21_V_per_m2": -4.55, "asymmetry": 0.77, "Vzz_axis": "at 80° to its shortest bond (to Zn)"}, "Au3": {"isomer_shift_mm_per_s": null, "quadrupole_splitting_mm_per_s": 0.4, "Vzz_1e21_V_per_m2": 3.72, "asymmetry": 0.11, "Vzz_axis": "towards a neighbouring Zn"}, "Au4": {"isomer_shift_mm_per_s": null, "quadrupole_splitting_mm_per_s": 0.89, "Vzz_1e21_V_per_m2": 7.58, "asymmetry": 0.81, "Vzz_axis": "at 39° to its shortest bond (to Zn)"}, "Au5": {"isomer_shift_mm_per_s": null, "quadrupole_splitting_mm_per_s": -0.97, "Vzz_1e21_V_per_m2": -9.1, "asymmetry": 0.12, "Vzz_axis": "towards a neighbouring Au"}, "Au6": {"isomer_shift_mm_per_s": null, "quadrupole_splitting_mm_per_s": -0.8, "Vzz_1e21_V_per_m2": -7.38, "asymmetry": 0.39, "Vzz_axis": "towards a neighbouring Au"}}}, "structure": {"cell": {"a": 7.478, "b": 4.593, "c": 9.876, "beta": 110.99}, "sites": [["Cu", "2e", 0.1157, 0.25, 0.0758], ["Au", "2e", 0.1023, 0.25, 0.5764], ["Au", "2e", 0.2891, 0.25, 0.365], ["Au", "2e", 0.5074, 0.25, 0.6671], ["Au", "2e", 0.5158, 0.25, 0.1709], ["Au", "2e", 0.729, 0.25, 0.983], ["Au", "2e", 0.9343, 0.25, 0.7918], ["Zn", "2e", 0.3181, 0.25, 0.8773], ["Zn", "2e", 0.7036, 0.25, 0.4746], ["Zn", "2e", 0.9067, 0.25, 0.2709]], "relaxed_in": "r²SCAN", "starting_structure": "a calculated one from the Alexandria database"}, "ground_state": {"method": "r²SCAN", "program": "dft", "energy_above_hull_meV_per_atom": 17, "magnetic_order": "none"}, "notes_on_the_results": {"notes": ["The parameters are for atoms at rest. Velocities are for the γ ray of 77.3 keV. The splitting has the sign of eQVzz, for the ground level's tabulated quadrupole moment Q of +547 mb (Stone, IAEA, INDC(NDS)-0833, 2021). A site's number counts its element's sites in the structure's order.", "At Au1 the isomer shift comes out as +1.33 mm/s.", "At Au1, a coarser mesh of k-points changes the quadrupole splitting by 0.05 mm/s.", "At Au2 the isomer shift comes out as +1.02 mm/s.", "At Au3 the isomer shift comes out as +0.28 mm/s.", "At Au4 the isomer shift comes out as +1.44 mm/s.", "At Au4, a coarser mesh of k-points changes the quadrupole splitting by 0.05 mm/s.", "At Au5 the isomer shift comes out as +1.33 mm/s.", "At Au6 the isomer shift comes out as +1.29 mm/s.", "By Löwdin's projections in the DFT code, Au4's d orbitals hold 9.78 electrons, and dxy + dx²−y² − (dxz + dyz)/2 − dz² is 0.00, with z along the axis of Vzz; Au5's d orbitals hold 9.77 electrons, and dxy + dx²−y² − (dxz + dyz)/2 − dz² is +0.01, with z along the axis of Vzz; Au6's d orbitals hold 9.77 electrons, and dxy + dx²−y² − (dxz + dyz)/2 − dz² is +0.01, with z along the axis of Vzz. These counts move charge from anions to cations, so they compare only between sites with like neighbours, and to about 0.03 electron. A positive imbalance makes Vzz more positive, but uneven p orbitals, which aren't counted, often outweigh it.", "The isomer shift is against a source in Pt, from the density at the nucleus by a straight line that is fitted to the measured shifts of 12 sites. It misses those by nearly a fifth of their range, so the shift isn't given as a value."]}, "run_times": {"this_property": ["r²SCAN single point with electric field gradients (20 atoms, 616 k-points): 53 s on 16 vCPUs (Intel Xeon).", "r²SCAN single point with electric field gradients on a coarser k-mesh as a check (20 atoms, 288 k-points): 51 s on 16 vCPUs (Intel Xeon).", "r²SCAN single point (20 atoms, 280 k-points): 71 s on 16 vCPUs (Intel Xeon).", "Together these used 47 vCPU-minutes."]}}